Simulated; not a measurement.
{"material": "amorphous Si₄₉Y₃₀B₂₁ oxide", "nominal_atomic_percent": {"B": 7.65, "O": 63.57, "Si": 17.85, "Y": 10.93}, "how_its_cells_were_made": "The learned potential PET-MAD-S 1.6 cooled 6 melts of about 99 atoms (starting temperature 3800 to 4400 K) at 100 to 120 K/ps, with its pressure corrected to DFT's, to 45% of their starting temperature, and then to 300 K in a few ps. VASP, in r²SCAN+rVV10 without spin, then relaxed each glass's atoms and volume at 0 K. Springs kept the hot anions from pairing. So fast a quench leaves more disorder than a real glass has, and the composition may really crystallise or unmix.", "caution": "Some of these results are doubtful; see the notes after them.", "cell": "Number 6 of 6. One cell's values scatter about the glass's.", "atoms_in_the_cell": {"B": 7, "O": 63, "Si": 18, "Y": 11}, "structure": {"method": "A learned potential's quench, last relaxed in r²SCAN+rVV10 by our DFT code.", "cubic_cell_side_angstrom": 10.914, "positions_angstrom": {"B": [[7.49, 4.81, 4.42], [8.85, 9.06, 8.39], [8.46, 3.54, 0.66], [7.34, 5.3, 10.23], [3.41, 2.99, 4.65], [3.72, 10.07, 10.91], [3.21, 5.9, 0.47]], "O": [[3.44, 8.34, 3.39], [3.38, 4.21, 4.01], [2.88, 10.5, 5.41], [4.3, 7.76, 5.89], [6.9, 1.6, 9.24], [4.18, 9.58, 1.09], [0.32, 8.47, 4.12], [7.39, 6.14, 4.28], [0.95, 8.98, 10.05], [4.61, 3.6, 1.7], [3.23, 10.48, 9.85], [8.03, 8.69, 4.75], [0.24, 1.99, 2.12], [9.41, 9.63, 10.86], [7.29, 10.68, 1.76], [7.2, 3.02, 1.14], [3.08, 0.12, 2.86], [9.37, 1.58, 7.85], [4.42, 2.61, 5.46], [2.78, 5.42, 1.7], [6.28, 7.92, 1.98], [2.38, 5.29, 7.44], [6.56, 7.65, 6.96], [10.65, 6.13, 0.53], [7.96, 10.08, 8.33], [10.19, 9.28, 8.12], [4.59, 1.44, 8.31], [8.47, 7.8, 8.76], [0.52, 6.89, 8.46], [10.85, 5.37, 3.25], [9.16, 4.27, 1.75], [10.79, 4.57, 7.73], [9.44, 10.13, 3.2], [0.76, 0.15, 3.97], [9.14, 7.02, 2.46], [5.32, 4.85, 6.69], [4.41, 6.61, 0.38], [9.53, 10.75, 5.85], [2.61, 5.64, 10.23], [6.94, 5.79, 8.99], [1.84, 8.93, 7.48], [7.38, 0.34, 4.43], [5.13, 5.88, 2.76], [8.75, 4.31, 4.73], [9.35, 2.39, 0.24], [5.03, 9.87, 7.24], [5.69, 1.59, 2.77], [0.98, 3.06, 10.66], [0.6, 6.53, 5.85], [5.4, 9.96, 3.47], [8.56, 5.96, 6.82], [6.88, 5.89, 0.49], [5.18, 3.74, 9.61], [0.92, 0.74, 7.14], [0.16, 0.57, 10.72], [4.48, 7.57, 8.59], [6.39, 3.99, 4.39], [5.12, 1.58, 0.17], [6.86, 2.65, 6.56], [0.56, 9.58, 1.67], [8.3, 4.34, 10.33], [10.28, 2.36, 5.64], [2.34, 2.15, 4.44]], "Si": [[9.98, 5.73, 1.91], [0.06, 2.08, 0.55], [5.03, 8.24, 7.28], [0.88, 5.76, 7.24], [8.62, 10.19, 4.65], [5.72, 2.47, 1.4], [0.68, 8.51, 8.5], [5.38, 2.17, 9.55], [3.95, 9.68, 2.73], [10.37, 1.07, 6.64], [0.09, 9.89, 0.15], [2.31, 0.52, 4.24], [5.7, 6.57, 1.35], [0.13, 9.78, 3.23], [7.62, 6.76, 7.84], [5.73, 3.58, 5.84], [3.95, 4.73, 2.6], [6.48, 0.23, 3.04]], "Y": [[2.2, 8.17, 5.34], [8.25, 8.76, 1.56], [10.49, 3.27, 3.66], [8.76, 0.71, 9.79], [6.51, 0.58, 7.31], [5.87, 7.66, 4.33], [2.92, 0.06, 7.63], [0.58, 4.97, 9.92], [8.92, 3.68, 6.93], [9.57, 6.77, 4.7], [4.26, 5.41, 8.54]]}}, "density": {"method": "The volume that VASP's r²SCAN+rVV10 gave after the learned potential's quench.", "known_error": "It was 4% from the measured density (root mean square) in 45 oxide glasses and dense films.", "g_per_cm3": 3.28}, "thermal_conductivity": {"method": "Calculated by the harmonic theory of Allen and Feldman, in r²SCAN+rVV10 without spin, by our plane-wave PAW DFT code. That relaxed the cell's atoms again at its volume, to 0.003 eV/Å, and found its force constants by perturbation theory, at 500 eV and Γ. They were interpolated to 4×4×4 wavevectors, with the long-ranged forces of the Born charges. A mode's diffusivity sums its couplings to the others by the heat flux, and we gave that sum's delta function a Gaussian's standard deviation of 1.4 meV, which is four spacings of the lower half of the modes. The modes have Bose–Einstein statistics, and the structure is frozen at every temperature. Anharmonicity, the long free paths of sound waves, any electrons' heat and a film's interfaces are left out.", "known_error": "It usually reads low, and it failed its check on films. For about 55 bulk oxide glasses at room temperature, it gave a median 0.8 of the measured value, and 0.65 to 1.1 for eight in ten. About a quarter of those were measured as diffusivities, which we multiplied by our own heat capacities. For 19 oxide and nitride films the median was 0.8 too, but that range was 0.5 to 1.6, and it predicted the changes between one laboratory's films no better than assuming none. In–Zn and In–Ga–Zn oxides read 0.45 to 0.75, and no oxide of Hf or Zr could be checked. Other temperatures are nearly unchecked, and the cold values can be much lower still, as Si₃N₄'s was at 100 K.", "cautions": ["Some of these results are doubtful; see the notes after them."], "at_300_k_w_per_m_k": 0.664, "along_x_y_and_z_at_300_k_w_per_m_k": [0.664, 0.672, 0.656], "by_temperature_w_per_m_k": {"100 K": 0.379, "150 K": 0.495, "200 K": 0.571, "250 K": 0.624, "300 K": 0.664, "400 K": 0.719, "500 K": 0.754, "600 K": 0.776}, "notes_on_the_results": {"cautions": ["In this cell, some interpolated modes away from Γ are imaginary, and are left out."]}}, "dielectric_response": {"method": "Perturbation theory in r²SCAN+rVV10 by our DFT code, on a shifted 2×2×2 mesh, with the ions' part from the harmonic modes at Γ. One soft mode can dominate that part in a cell.", "known_error": "These weren't themselves checked against measurements. In 356 oxide cells both constants were a median 2% above those of a method in VASP, whose static constant erred by about 25% against measured oxides. That one was 1.6 to 1.8 times too high for five of nine films with much La or Zr, and only 0.4 to 0.6 of the four highest measured constants, those of Nb₂O₅, SrTa₂O₆, LaLuO₃ and a bismuth borate.", "electronic_dielectric_constant": 2.75, "static_dielectric_constant": 8.12, "mean_born_charges_e": {"B": 2.29, "O": -1.81, "Si": 3.22, "Y": 3.65}}, "notes_on_the_results": {"caution": ["In this cell, as last relaxed in r²SCAN+rVV10 by our DFT code, boron has only two neighbours within 2 Å at 1 of 7 sites. The learned potential's fast quench often leaves such atoms, which a real glass needn't have. In r²SCAN+rVV10, cells with them typically have a harmonic mode at 1,800 to 2,100 cm⁻¹, which cells without them lack."]}, "run_times": ["r²SCAN+rVV10 relaxation, perturbation theory with a field and Allen–Feldman sums in our DFT code (99 atoms): 435 s on 16 vCPUs (AMD EPYC)."]}